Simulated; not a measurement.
{"fragment": "CH3C(C)CC(CH)CH2", "formula": "C7H6", "face": "Ru(10-15)", "about": "Part of a network of reactions for the thermal atomic layer deposition of Ru on itself. The slab was cut from the crystal at rev-vdW-DF2's lattice (a = 2.711, c = 4.276 Å), and is 7.2 Å thick, with its lowest 50% of atoms held. It has narrow (0001) terraces, between steps of both close-packed sorts. In rev-vdW-DF2's tests of this slab with Cl, CO and an adatom, a finer k-mesh than the energies' moved an energy of adsorption by up to 0.01 eV (0.6%), a wider cell (where the site was the same) by 0.01 eV (0.6%), and more held layers by 0.13 eV (7.0%), where the percentages are of those energies' mean size.", "method": "Plane-wave PAW DFT. rev-vdW-DF2 made the structures and vibrations, from starts that learned potentials proposed, and r²SCAN+rVV10, optB88-vdW and RPBE are single points on those structures. optB88-vdW is close kin to rev-vdW-DF2, so their agreement shows little, and RPBE has no dispersion, so it binds large fragments too weakly. A star marks what is adsorbed. Each fragment is alone in its cell on a clean face, where a film that grows is crowded and rough. Energies are electronic, with no zero-point energy unless they say so. The slab is Ru80, with its lowest 40 atoms held, in a cell of 1.35 nm² by 22.5 Å, with a dipole correction. Its k-mesh is 2×2 shifted for structures and 3×3 for energies, which are extrapolated from a Gaussian smearing of 0.2 eV. Each energy had a search for lower electronic states. rev-vdW-DF2's also tested for a magnet, and the other methods have spin only where it found one. Free molecules and solids were relaxed in rev-vdW-DF2 too, in cells and meshes of their own, and each method has one cutoff for them and the slab. Atoms count as bonded within 1.22 times the sum of their covalent radii plus 0.1 Å, and hollows of different stacking aren't told apart. Wavenumbers are with the slab held still, so by the reduced mass the stretch of a bond to one of its atoms is too low, by up to about half where that atom is much the lighter.", "search": "The learned potential PET-MAD relaxed 112 starts, which were made by docking it at random sites. It then tried 96 changes to the lowest. Another learned potential relaxed 144 more starts. DFT relaxed 5 of the proposed structures.", "known_errors": ["Against 9 binding energies of H, O and small molecules on Ru, Rh and Ir, derived from measurements, the mean absolute error was 0.33 eV (29% of the mean size) in rev-vdW-DF2, 0.49 (43%) in r²SCAN+rVV10, 0.33 (29%) in optB88-vdW and 0.29 (25%) in RPBE. In rev-vdW-DF2, all of them were too strong. RPBE's error is mostly that of NH₃ and two alkanes, which it binds too weakly or not at all. In rev-vdW-DF2, 7 differences between them of over 0.2 eV (0.61 on average) were 25% off, and 100% had the right sign. So rev-vdW-DF2 missed our pass mark (0.2 eV and 25%, with differences under 50% off and 85% right in sign). Trends between faces are barely tested. No measured case had a halogen, a precursor or a large ligand, or was on Mo or a compound.", "A random 75 early fragments were searched again, about three times as hard and from another seed. In rev-vdW-DF2 that found a state over 0.1 eV lower (3% of a mean formation energy) in 6 of them, by at most 0.8 eV. The larger ones among them had had about 50 to 65 starts on PET-MAD, where later ones have 112."], "first_starts_that_became_something_else_on_PET-MAD": {"cyclo[C(CC(C)(CH3))CH2CH]*": 3, "cyclo[C(CH2)CC(CH3)CCH]*": 2, "cyclo[C(C(C)(CH3))C(CH2)CH]*": 1, "CH3CC(C)C(CH)CH2*": 1, "others": 3}, "formation_energy_eV": {"reaction": "7 CH4(g) → CH3C(C)CC(CH)CH2* + 11 H2(g)", "rev-vdW-DF2": 5.74, "r²SCAN+rVV10": 6.41, "optB88-vdW": 6.02, "RPBE": 8.42, "range": "2.68 eV, 40% of their mean size (0.67 eV without RPBE)", "signs": "agree"}, "in_rev-vdW-DF2": {"bonded": "C to 4 Ru; C to 1 Ru (×2); C to 2 Ru (×2); C to 3 Ru", "bonds_to_the_slab_Å": {"C1–Ru(s)": [1.99, 2.06, 2.29, 2.5], "C2–Ru(s)": [2.23], "C7–Ru(s)": [2.07, 2.17], "C8–Ru(s)": [2.5, 2.54], "C9–Ru(s)": [2.06, 2.21, 2.26], "C11–Ru(s)": [2.14]}, "own_bonds_Å": {"C1–C2": 1.45, "C2–C3": 1.5, "C2–C7": 1.42, "C7–C8": 1.47, "C8–C9": 1.44, "C8–C11": 1.45}, "bader_charge_e": -1.27, "bader_charges_e": {"C1": -0.5, "C2": -0.04, "C3": 0.03, "C7": -0.27, "C8": -0.03, "C9": -0.41, "C11": -0.18}, "work_function_eV": {"clean": 4.87, "with_it": 4.43}, "d_band_centre_of_the_bonded_atoms_when_clean_eV": -1.45, "largest_move_of_a_slab_atom_Å": 0.13, "wavenumbers_cm-1": "104 121 137 186 242 263 315 317 364 390 412 441 491 545 558 620 627 702 802 874 925 965 987 996 1094 1221 1246 1269 1346 1390 1399 1420 1430 2580 2926 2972 2994 3029 3048", "poses_and_their_eV_above_it_on_the_structures_mesh": [["C to 4 Ru; C to 1 Ru (×2); C to 2 Ru (×2); C to 3 Ru", 0.0], ["C to 3 Ru (×2); C to 1 Ru (×2); C to 2 Ru (×2)", 0.02], ["C to 3 Ru; C to 1 Ru (×3); C to 2 Ru (×2)", 0.07], ["C to 3 Ru; C to 2 Ru (×2); C to 1 Ru", 0.08], ["C to 4 Ru; C to 1 Ru (×3); C to 2 Ru (×2)", 0.15]], "structure_Å": "C1 0.00 0.00 0.28; C2 -0.22 1.05 1.26; C3 -0.12 0.86 2.74; H4 -1.10 0.51 3.12; H5 0.13 1.79 3.26; H6 0.63 0.10 2.98; C7 -0.64 2.21 0.54; C8 -0.94 3.59 0.93; C9 -2.23 4.04 0.49; H10 -2.61 4.94 1.08; C11 0.00 4.40 1.69; H12 -0.39 5.35 2.08; H13 0.66 3.87 2.39; Ru(s) -0.91 1.60 -1.42; Ru(s) -0.61 -1.10 -1.36; Ru(s) 1.39 1.78 -0.10; Ru(s) 1.73 -0.91 -0.14; Ru(s) -1.20 4.29 -1.45; Ru(s) 1.18 4.53 -0.09; Ru(s) -3.57 5.40 -0.72; Ru(s) -3.32 2.74 -0.68"}, "run_times": ["a search for a fragment's poses with the learned potential PET-MAD (93 atoms): 638 s on 16 vCPUs (AMD EPYC).", "relaxations with a learned potential, and not DFT (93 atoms): 30 s on one shared H100.", "rev-vdW-DF2 relaxation of a slab, 6 runs (80 to 93 atoms): 45 to 452 s each on 16 vCPUs (AMD EPYC, Intel Xeon).", "rev-vdW-DF2 single point on a slab, with a search for lower electronic states, 4 runs (80 to 93 atoms): 29 to 1,400 s each on 16 vCPUs (AMD EPYC, Intel Xeon).", "r²SCAN+rVV10 single point on a slab, with a search for lower electronic states, 2 runs (80 to 93 atoms): 156 to 633 s each on 16 vCPUs (AMD EPYC, Intel Xeon).", "optB88-vdW single point on a slab, with a search for lower electronic states, 2 runs (80 to 93 atoms): 54 to 59 s each on 16 vCPUs (AMD EPYC).", "RPBE single point on a slab, with a search for lower electronic states, 2 runs (80 to 93 atoms): 37 to 87 s each on 16 vCPUs (AMD EPYC, Intel Xeon).", "rev-vdW-DF2 force constants of an adsorbate by finite differences in the DFT code, 3 runs (93 atoms): 535 to 1,052 s each on 16 vCPUs (AMD EPYC, Intel Xeon)."]}